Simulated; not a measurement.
{"formula": "NdScO3", "space_group": "Pnma", "property": "the elastic constants, and the bulk, shear and Young's moduli", "method": {"name": "small strains, starting from the crystal as relaxed in SCAN", "program": "VASP 6.6.1", "run_in": "SCAN", "as_run": ["VASP strained the relaxed crystal, in SCAN."], "in_general": "The cell is strained slightly along each independent direction, its atoms are relaxed, and the elastic constants are read from the stresses, in the ground state's own method and magnetic order. The moduli are Hill's means for a dense polycrystal at 0 K. They say how a perfect crystal gives at first, and nothing of when it yields or breaks. Our DFT code, VASP or ABINIT gives the forces and stresses, and our own scripts fit the constants to them. Outside our DFT code they also relax the atoms, and they correct VASP's stress for its cutoff.", "caveats": ["Our PAW files hold the 4f electrons of Nd in the core, as those of a trivalent ion, so its 4f moments and levels are left out unless a method treats that shell by name."]}, "notes": ["VASP strained the relaxed crystal, in SCAN."], "values": {"bulk_modulus_in_GPa": 176, "shear_modulus_in_GPa": 90, "Young's_modulus_in_GPa": 231}, "structure": {"cell": {"a": 5.777, "b": 8.007, "c": 5.568}, "sites": [["Nd", "4c", 0.0547, 0.25, 0.4845], ["Sc", "4a", 0, 0, 0], ["O", "4c", 0.4598, 0.25, 0.6101], ["O", "8d", 0.2004, 0.5582, 0.6997]], "relaxed_in": "SCAN", "starting_structure": "a measured one from the Crystallography Open Database"}, "notes_on_the_results": {"notes": ["Elastic constants in GPa (atoms relaxed under strains of about 1%, x along a and y in the plane of a and b): C₁₁ = 290, C₁₂ = 115, C₁₃ = 132, C₂₂ = 269, C₂₃ = 116, C₃₃ = 305, C₄₄ = 91.0, C₅₅ = 87.2, C₆₆ = 107.", "A polycrystal, by Hill's mean: bulk modulus 176 GPa, shear modulus 90.0 GPa, Young's modulus 231 GPa, Poisson's ratio 0.28."]}, "run_times": {"this_calculation": ["The learned potential PET-OMat, finite-difference Hessian to precondition DFT's relaxation, 7 runs (20 atoms): 9 to 15 s each on 4 vCPUs, summing to 95 s.", "VASP, SCAN relaxation in a fixed cell for the elastic constants, 7 runs (20 atoms, 72 k-points): from 6.6 min (3 steps) to 23 min (11 steps) on 16 vCPUs, summing to 95 min.", "Together these used 25 vCPU-hours."]}}